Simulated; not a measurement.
{"formula": "NaCaTiCl6", "space_group": "C2/c", "property": "relaxed structure and formation energy", "method": {"name": "r²SCAN+U+rVV10 (U = 1.4 eV on Ti)", "program": "dft", "known_error": "On oxides and halides with a U in our tests, it missed measured formation enthalpies by 0.03 eV per atom and volumes by 2% on average. Its competing phases and elements may have used any of our builds. Put on one zero, their energies agreed within 0.13 meV per atom in nine of ten, but about one magnetic run in fifty ended in another state."}, "notes": ["A learned potential took the relaxation's first steps, and DFT finished it. No distortion of lower symmetry was looked for, except any that an order of spins or orbitals brings, so the crystal may be unstable against one.", "The hull is built from a list of measured and predicted phases of these elements, in the same method. Most of those were relaxed by a learned potential and then loosely by DFT, which in a few left the potential's cell as it was.", "The energies of the metals with a U, and of O₂, F₂ and Cl₂, each have a shift that is fitted to measured formation enthalpies.", "A label such as Cl1 counts that element's sites, in the structure's order.", "The crystal's structure is within 0.1 Å of space group P-31c.", "The formation energy is relative to bcc Na, fcc Ca, Ti's fitted energy and Cl₂'s fitted energy.", "Our list of phases has no other structure of this formula, so none was compared.", "In our tests on five chlorides and bromides, the gap in r²SCAN with a U was up to 1.5 eV too narrow.", "r²SCAN+U+rVV10 can choose the wrong magnetic order, or give one to a crystal that really has none.", "A U can give moments to a compound with one d electron that really has none, as it does the metal SrVO₃, and VO₂, whose ions really pair.", "With a U, an order of the d orbitals can distort a crystal far more than it really does."], "caution": "Some of these results are doubtful; see the notes after them.", "structure": {"cell": {"a": 6.657, "b": 11.451, "c": 11.809, "beta": 90.09}, "sites": [["Na", "4a", 0, 0, 0], ["Ca", "4e", 0, 0.3326, 0.25], ["Ti", "4e", 0, 0.6669, 0.25], ["Cl", "8f", 0.1471, 0.4839, 0.8704], ["Cl", "8f", 0.1531, 0.1853, 0.8703], ["Cl", "8f", 0.1984, 0.1678, 0.3699]], "relaxed_in": "r²SCAN+U+rVV10 (U = 1.4 eV on Ti)", "before_relaxation": {"source": "a calculated one from the Alexandria database", "space_group": "P-31c", "cell": {"a": 6.721, "c": 12.286}, "sites": [["Na", "2b", 0, 0, 0], ["Ca", "2c", "1/3", "2/3", 0.25], ["Ti", "2d", "2/3", "1/3", 0.25], ["Cl", "12i", 0.0341, 0.3726, 0.6346]]}}, "values": {"formation_energy_eV_per_atom": -2.213, "energy_above_hull_meV_per_atom": 6, "band_gap_eV": 1.73, "gap_is_direct": true, "least_direct_gap_eV": 1.73, "density_g_per_cm3": 2.39, "volume_Å3_per_atom": 25.0, "magnetic_order": "ferromagnetic", "kind_of_order_is_decided_in_this_method": false, "net_moment_μB_per_formula_unit": 1.0, "dimensions_of_bonding": 3, "is_polar": false, "nearest_neighbours_Å": {"Ti–Cl": 2.43, "Ca–Cl": 2.7, "Na–Cl": 2.79}, "neighbours": {"Na": "6 Cl (2 at 2.79 and 4 at 2.81 Å) [NaCl₆ octahedron, angles 87 to 93°]", "Ca": "6 Cl (2 at 2.70 and 4 at 2.72 Å) [CaCl₆ octahedron, angles 79 to 95°]", "Ti": "6 Cl (2 at 2.43, 2 at 2.44 and 2 at 2.46 Å) [TiCl₆ octahedron]", "Cl1": "1 Ti at 2.44 Å, 1 Ca at 2.72 Å and 1 Na at 2.81 Å", "Cl2": "1 Ti at 2.43 Å, 1 Ca at 2.72 Å and 1 Na at 2.81 Å", "Cl3": "1 Ti at 2.46 Å, 1 Ca at 2.70 Å and 1 Na at 2.79 Å"}, "shortest_distances_of_other_pairs_Å": {"Ca–Ti": 3.83}, "lowest_mixture_of_other_formulas": [{"formula": "TiCl3", "space_group": "C2/m", "share_of_atoms": 0.444, "formation_energy_eV_per_atom": -1.898, "structure_is_from": "the Materials Project"}, {"formula": "CaCl2", "space_group": "Pbca", "share_of_atoms": 0.333, "formation_energy_eV_per_atom": -2.734, "structure_is_by_analogy": true}, {"formula": "NaCl", "space_group": "Fm-3m", "share_of_atoms": 0.222, "formation_energy_eV_per_atom": -2.091, "structure_is_from": "the Materials Project"}], "energy_above_that_mixture_meV_per_atom": 6}, "notes_on_the_results": {"notes": ["The lowest orders that were compared lie within 1 meV per magnetic atom of each other, so in this method the crystal would order only below about 10 K, if at all, unless other pairs of spins couple more strongly.", "The crystal's relaxation began in space group P-31c with 18 atoms in the primitive cell, and didn't keep that symmetry.", "Through its 6 Cl, Na shares corners with 6 Ca and 6 Ti. Through its 6 Cl, Ca shares edges with 3 Ti, and corners with 6 Na. Through its 6 Cl, Ti shares edges with 3 Ca, and corners with 6 Na.", "The CaCl₂ in the mixture lies 10 meV per atom below a measured form, which is in space group Pnnm (COD 1011280).", "The magnetic order is undecided, since the lowest states are too close to rank with confidence.", "Occupations of the d shells' natural orbitals, out of 1 for each spin, with U = 1.4 eV on Ti: Ti, majority 0.99, 0.26, 0.23, 0.10 × 2 and minority 0.23, 0.22, 0.09 × 2, 0.07.", "The electrons with a U may settle in several states, and this is the lowest that a search found in this cell. The orbitals with a U have less symmetry than the starting structure, and the atoms were free to follow.", "The band gap is direct, at the zone-boundary point k = (0, 1, 0). Both edges of the gap belong to the majority spin. Here k is in the reciprocal axes of the conventional cell."]}, "run_times": {"relaxation_and_ground_state": ["The learned potential PET-MAD, first guess at the structure, which DFT may not use (18 atoms): 14 s on 4 vCPUs (Intel Xeon).", "r²SCAN+U+rVV10 single point (18 atoms, 32 k-points, spin-polarised): 99 s on 4 vCPUs (Intel Xeon).", "r²SCAN+U+rVV10 search for the lowest filling of the orbitals, 3 runs (18 atoms, 12 k-points, spin-polarised, light settings): 29 s to 14 min each on 4 vCPUs (Intel Xeon), summing to 22 min.", "r²SCAN+U+rVV10 single point, 12 runs (18 atoms): from 10 s (18 k-points, light settings) to 1.9 min (32 k-points, spin-polarised) on 4 vCPUs (Intel Xeon), summing to 9.4 min.", "r²SCAN+U+rVV10 single point, 11 runs (spin-polarised): from 6 s (36 atoms, 9 k-points, light settings) to 29 s (36 atoms, 8 k-points, light settings) on 16 vCPUs, summing to 2.8 min.", "r²SCAN+U+rVV10 relaxation, 5 runs (18 atoms, spin-polarised): from 11 s (108 k-points, 2 steps) to 76 s (24 k-points, 7 steps) on 16 vCPUs, summing to 3.4 min.", "r²SCAN+U+rVV10 single point with band energies, 3 runs (18 atoms, 108 k-points, spin-polarised): from 12 s (bands at 17 k-points) to 47 s (bands at 53 k-points) on 16 vCPUs, summing to 1.7 min.", "Together these used 4.3 vCPU-hours."]}}